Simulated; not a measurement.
{"formula": "LaInO3", "space_group": "P6_3cm", "property": "surface energy and band edges", "of": {"face": "(2 1 -3 0)", "terminations": ["In0.5O (out of LaInO3), with half a plane of O at 0.59 Å, LaIn0.5O (out of LaInO) at 0.72 Å, half a plane of O at 0.85 Å and LaInO3 at 1.44 Å beneath it as cut", "half a plane of O, with 0.5 In (out of LaInO) at 0.13 Å, half a plane of O at 0.26 Å, LaIn0.5O2 (out of LaInO3) at 0.85 Å and LaInO3 at 1.57 Å beneath it as cut"]}, "method": {"name": "r²SCAN on a slab, with HSE06 for the band edges that are marked so", "program": "dft", "known_error": "In our tests on ten faces, ionisation energies were on average 0.4 eV off in HSE06 and 0.8 in r²SCAN, and up to 1.1 and 1.7 too low (MgO), and seven faces' affinities 0.3 and 0.4 eV off on average, and up to 0.9 and 1.2; the surface energy is untested."}, "notes": ["The band edges are the crystal's own, and leave out the face's states in the gap, which either side may hold.", "The cut isn't flat, but goes round some atoms.", "The cut breaks 9.2 La–O (2.43 to 2.47 Å) and 4.6 In–O (2.21 to 2.22 Å) bonds per nm², for the two new faces together.", "The slab's two sides differ, so its energy and stress are their means, and any pair of numbers is in the order of the terminations.", "The slab is bare and stoichiometric. A learned potential (PET-OMat) chose its cut and starting positions, from which r²SCAN relaxed it, with its middle held. A reconstruction may have been missed.", "The remaining notes are on the crystal's structure and ground state.", "The gap in r²SCAN is typically 20 to 30% too narrow, by our tests."], "values": {"mean_surface_energy_J_per_m2": 0.86, "ionisation_energy_eV": [5.75, 5.74], "electron_affinity_eV": [3.04, 3.03], "ionisation_energy_hse06_eV": [6.36, 6.36], "electron_affinity_hse06_eV": [2.73, 2.72], "filled_surface_states_above_valence_top_eV": 0.29, "mean_tensile_surface_stress_averaged_over_directions_N_per_m": 0.5, "outer_atoms_move_out_from_slab_middle_A": [{"O": -0.02, "In": -0.32}, {"O": -0.02}]}, "structure": {"cell": {"a": 6.61, "c": 12.437}, "sites": [["La", "2a", 0, 0, 0], ["La", "4b", "1/3", "2/3", 0.0302], ["In", "6c", 0.3337, 0, 0.2682], ["O", "2a", 0, 0, 0.2886], ["O", "4b", "1/3", "2/3", 0.2524], ["O", "6c", 0.3136, 0, 0.1012], ["O", "6c", 0.3531, 0, 0.4347]], "relaxed_in": "r²SCAN", "starting_structure": "a calculated one from the Alexandria database", "slab": {"atoms": 240, "thickness_A": 17.3, "surface_cell": {"a": 12.44, "b": 17.49, "gamma": 90.0}}}, "ground_state": {"method": "r²SCAN", "program": "dft", "energy_above_hull_meV_per_atom": 25, "magnetic_order": "none"}, "notes_on_the_results": {"notes": ["The remaining notes are on the crystal's structure and ground state.", "The crystal lies 25 meV per atom above another structure of this formula, a measured one (COD 2013696) in space group Pnma."]}, "run_times": {"this_property": ["The learned potential PET-OMat, first guess at the structure, which DFT may not use (30 atoms): 10 s on 4 vCPUs (AMD EPYC).", "The learned potential PET-OMat, screening and relaxations of candidate slabs, 5 runs: from 10 s (at most 128 atoms) to 8.6 min (at most 128 atoms, 10 faces) on 16 vCPUs (AMD EPYC), summing to 21 min.", "r²SCAN relaxation in a fixed cell, 6 runs (cell with vacuum): from 34 s (60 atoms, 6 k-points, 6 steps) to 3.9 min (240 atoms, 2 k-points, 6 steps) on 16 vCPUs (AMD EPYC), summing to 10 min.", "r²SCAN single point, 9 runs (cell with vacuum): from 32 s (120 atoms, 2 k-points) to 4.3 min (240 atoms, 4 k-points) on 16 vCPUs (AMD EPYC), summing to 16 min.", "r²SCAN single point, 4 runs: from 28 s (30 atoms, 32 k-points) to 74 s (30 atoms, 48 k-points) on 4 vCPUs (AMD EPYC), summing to 3.3 min.", "r²SCAN single point with band energies, 3 runs (cell with vacuum): from 1.8 min (90 atoms, 8 k-points, bands at 14 k-points) to 16 min (240 atoms, 4 k-points, bands at 14 k-points) on 16 vCPUs (AMD EPYC), summing to 24 min.", "r²SCAN single point with band energies (30 atoms, 32 k-points, bands at 1 k-point): 19 s on 4 vCPUs (AMD EPYC).", "HSE06 single point with band energies (30 atoms, 32 k-points, bands at 1 k-point): 53 s on 16 vCPUs (AMD EPYC).", "HSE06 single point, 3 runs (cell with vacuum): from 57 s (60 atoms, 2 k-points) to 3.2 min (150 atoms, 1 k-point) on 16 vCPUs, summing to 7.4 min.", "Together these used 22 vCPU-hours.", "These runs were for 3 cuts of its faces together."]}}